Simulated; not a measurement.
{"formula": "ZrMn2Ga5", "space_group": "I4/mmm", "property": "magnetic moments under pressure", "method": {"name": "r²SCAN, from cells of slightly less and more volume with the shape and atoms relaxed, at 0 K", "program": "dft", "known_error": "In our tests of r²SCAN on three strongly magnetic metals, the net moment's fall with pressure was within 12% of the measured one in two of them, but three times too small in YFe₂, and in 29 crystals whose d ln m/d ln V was 1 or more, another meta-GGA found no magnetic order in half, and typically differed by a factor of two in the rest."}, "notes": ["The remaining notes are on the crystal's structure and ground state.", "r²SCAN can give a metal moments that are too large, or that the real one lacks, and can choose the wrong order."], "structure": {"cell": {"a": 3.962, "c": 15.765}, "sites": [["Zr", "2a", 0, 0, 0], ["Mn", "4e", 0, 0, 0.2419], ["Ga", "2b", 0, 0, 0.5], ["Ga", "8g", 0, 0.5, 0.1375]], "relaxed_in": "r²SCAN", "starting_structure": "a guess, made by putting other elements into a known structure and scaling its cell"}, "values": {"log_moment_slope_with_log_volume": 1.1, "hydrostatic_bulk_modulus_GPa": 97.7}, "ground_state": {"method": "r²SCAN", "program": "dft", "energy_above_hull_meV_per_atom": 5, "magnetic_order": "ferromagnetic"}, "notes_on_the_results": {"notes": ["With 2% less and more volume (steps of 0.02 in ln V), and the shape and atoms relaxed, in the same magnetic order, the pressure changes by +2.00 and −1.91 GPa, which is a bulk modulus of 97.7 GPa. Each 1% of volume changes a by 0.34% and c by 0.33%.", "The integral of the spin density's size, which is 0.94 μB per atom, changes by −2.36% when squeezed and by +2.03% when stretched, so d ln m/d ln V is 1.10. The net moment changes by −0.123 and +0.093 μB per formula unit."]}, "run_times": {"this_property": ["r²SCAN relaxation in a fixed cell, 5 runs (8 atoms, 800 k-points, spin-polarised): from 9 s (1 step) to 23 s (3 steps) on 16 vCPUs, summing to 73 s."]}}